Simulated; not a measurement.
{"formula": "BaAuP", "space_group": "P6_3/mmc", "property": "surface energy and work function", "of": {"face": "(1 0 -1 2)", "termination": "AuP, with 2 Ba at 0.49 Å beneath it as cut"}, "method": {"name": "r²SCAN+rVV10 on a slab", "program": "dft", "known_error": "In our r²SCAN tests, work functions were 0.2 eV too low on average and up to 0.7 (37 faces of 16 crystals), and five elements' mean surface energies within 21% of measurement; compounds' are untested."}, "notes": ["The surface stress is rough: in our test on one face of a metal, it went from 0.8 to 1.9 N/m with the mesh and the thickness.", "The cut breaks 11.5 Ba–P (3.40 Å) and 3.8 Au–P (2.55 Å) bonds per nm², for the two new faces together.", "The slab is bare and stoichiometric. A learned potential (PET-OMat) chose its cut and starting positions, from which r²SCAN+rVV10 relaxed it. A reconstruction may have been missed, and no other thickness was tried.", "The values leave out spin–orbit coupling."], "caution": "Some of these results are doubtful; see the notes after them.", "values": {"surface_energy_J_per_m2": 0.76, "work_function_eV": 2.9, "tensile_surface_stress_averaged_over_directions_N_per_m": 0.2, "outer_atoms_move_out_from_slab_middle_A": {"Au": -0.29, "P": -0.19}}, "structure": {"cell": {"a": 4.408, "c": 9.038}, "sites": [["Ba", "2a", 0, 0, 0], ["Au", "2c", "1/3", "2/3", 0.25], ["P", "2d", "1/3", "2/3", 0.75]], "relaxed_in": "r²SCAN+rVV10", "starting_structure": "a calculated one from the Materials Project", "slab": {"atoms": 30, "thickness_A": 14.6, "surface_cell": {"a": 4.41, "b": 11.83, "gamma": 90.0}}}, "ground_state": {"method": "r²SCAN+rVV10", "program": "dft", "energy_above_hull_meV_per_atom": 0, "magnetic_order": "none"}, "notes_on_the_results": {"notes": ["Those differ slightly, which adds to the error of any difference between the runs, and can by itself fail a check."]}, "run_times": {"this_property": ["The learned potential PET-OMat, first guess at the structure, which DFT may not use (6 atoms): 9 s on 4 vCPUs (AMD EPYC).", "The learned potential PET-OMat, screening and relaxations of candidate slabs, 3 runs (at most 112 atoms): from 22 s (1 face) to 2.1 min (13 faces) on 16 vCPUs, summing to 3.1 min.", "r²SCAN+rVV10 relaxation in a fixed cell, 4 runs (cell with vacuum): from 40 s (24 atoms, 45 k-points, 7 steps) to 67 s (48 atoms, 20 k-points, 6 steps) on 16 vCPUs (AMD EPYC), summing to 3.4 min.", "r²SCAN+rVV10 single point, 5 runs: from 25 s (12 atoms, 832 k-points) to 73 s (48 atoms, 42 k-points, cell with vacuum) on 16 vCPUs (AMD EPYC), summing to 3.9 min.", "r²SCAN+rVV10 single point (6 atoms, 1,495 k-points): 81 s on 4 vCPUs (AMD EPYC).", "r²SCAN+rVV10 single point (24 atoms, 104 k-points, cell with vacuum): 1.8 min on 16 vCPUs (AMD EPYC).", "r²SCAN+rVV10 single point with band energies (48 atoms, 42 k-points, bands at 14 k-points, cell with vacuum): 87 s on 16 vCPUs (AMD EPYC).", "Together these used 3.7 vCPU-hours.", "These runs were for 4 cuts of its faces together."]}}